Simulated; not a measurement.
{"formula": "Ba3Hf2MoO9", "space_group": "C2/m", "property": "Bader charges", "method": {"name": "r²SCAN+U (U = 2.7 eV on Mo), with Bader's analysis of the density", "program": "our DFT code", "known_error": "In our tests on over 100 crystals, our DFT code's and VASP's mean charges of an element differed by 0.01 e in the median, and by about 0.3 e at most, in perchlorates, where our DFT code's match a calculation with all the electrons."}, "notes": ["Sites are numbered by element in the order of the structure's list, and are given only where an element's atoms differ by 0.05 e or more.", "A Bader charge is not an oxidation state: in a salt it's usually smaller, and in an alloy it also counts how the atoms share the space.", "Our own script averages the atoms' charges, and gives any maximum of the density on a bond between two like atoms of a non-metal or metalloid to those atoms.", "The values leave out spin–orbit coupling.", "The remaining notes are on the crystal's structure and ground state.", "The gap in r²SCAN+U may be too narrow, but a U on Mo or W can also open a gap in a crystal that is really a metal.", "r²SCAN+U can choose the wrong magnetic order, or give one to a crystal that really has none.", "With a U, an order of the d orbitals can distort a crystal far more than it really does."], "structure": {"cell": {"a": 10.204, "b": 5.84, "c": 7.188, "beta": 90.74}, "sites": [["Ba", "2a", 0, 0, 0], ["Ba", "4i", 0.3327, 0, 0.664], ["Hf", "4i", 0.333, 0, 0.1683], ["Mo", "2c", 0, 0, 0.5], ["O", "2b", 0, 0.5, 0], ["O", "4e", 0.25, 0.25, 0], ["O", "4i", 0.1698, 0, 0.3343], ["O", "8j", 0.0798, 0.2457, 0.6643]], "relaxed_in": "r²SCAN+U (U = 2.7 eV on Mo)", "starting_structure": "a calculated one from the Alexandria database"}, "values": {"mean_charges_e": {"Ba": 1.58, "Hf": 2.67, "Mo": 2.36, "O": -1.38}, "charges_of_unlike_sites_e": {"O1": -1.42, "O2": -1.41, "O3": -1.38, "O4": -1.36}, "mean_basin_volumes_Å3": {"Ba": 21.9, "Hf": 9.8, "Mo": 10.4, "O": 13.2}}, "ground_state": {"method": "r²SCAN+U", "program": "our DFT code", "energy_above_hull_meV_per_atom": 5, "magnetic_order": "antiferromagnetic"}, "notes_on_the_results": {"notes": ["The remaining notes are on the crystal's structure and ground state.", "The crystal's relaxation began in space group P-3m1 with 15 atoms in the primitive cell, and didn't keep that symmetry."]}, "run_times": {"this_property": ["Our DFT code, r²SCAN+U single point with Bader charges (30 atoms, 108 k-points, spin-polarised): 94 s on 16 vCPUs (AMD EPYC)."]}}